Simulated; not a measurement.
{"subject": "Diffusion of one Pd adatom at an A step (with a square microfacet) of Ir(111)", "series": ["Adatoms at an A step (with a square microfacet) of Ir(111), in which the adatom changes", "Pd adatoms at an A step (with a square microfacet) of metals' close-packed faces, in which the substrate's metal changes"], "substrate": "The cell has Ir₈₀ and one adatom, in 10.84 × 11.18 Å at 90°, and is 24.3 Å high. It was cut from the fcc crystal (a = 3.834 Å in r²SCAN+rVV10), with close-packed rows along x, and its lowest 40 atoms are held. The slab is the vicinal (3 2 2) face, whose straight steps have no kinks and lie only four or five rows apart. The clean slab was relaxed in each semilocal method, also from one random shake, which found nothing lower by over 0.02 eV. No other reconstruction was tried, whatever the real face does.", "method": {"r²SCAN+rVV10": "Plane-wave PAW in the DFT code, with a cutoff of 570 eV (the middle of a smooth one), 3 × 3 k-points centred on Γ, Gaussian smearing of 0.15 eV extrapolated to zero, and a dipole correction. Sites and saddles were run without spin, unless a test of each found a lower magnetic state. Each site and saddle is converged to 0.03 eV/Å on DFT's own forces, and each saddle's DFT curvature along its path is negative or nearly zero, unless a doubt says otherwise. Forces had an SCF tolerance of 1e-6 eV an atom, which is looser than the default. Each energy had the default, and the program's search for lower electronic states.", "PBEsol": "Converged in the same way at its own lattice constant (-0.1%), with a cutoff of 420 eV. Its points began at r²SCAN+rVV10's, and it had no search of its own for other sites or paths.", "RPBE": "Converged in the same way at its own lattice constant (+1.4%), with a cutoff of 420 eV. Its points began at r²SCAN+rVV10's, and it had no search of its own for other sites or paths.", "search": "The learned potential PET-MAD-S v1.6.0, corrected to this case's 31 r²SCAN+rVV10 points, proposed the structures. From 18 unlike places it found 7 sites and traced 10 paths between sites, and 3 exchanges with one surface atom, of which DFT followed the lowest if it came within about 0.6 eV of the hops. Every energy here is DFT's, but which sites a saddle joins, and the stability of each point in other directions, rest on that corrected potential. An exchange that DFT didn't follow can still end far below the adatom's lowest site.", "left_out": "The energies have no zero-point or thermal part, and no spin–orbit coupling. The cell is neutral, and the surface has no defects but those named."}, "known_errors": ["Against 5 measured barriers along steps, r²SCAN+rVV10's median error is 35% (0.27 eV), and against 10 measured Ehrlich–Schwoebel barriers it is 0.15 eV (120% of their mean size), with 0.68 eV the worst. PBEsol's are 39% and 136%, and RPBE's 30% and 98%. Always guessing the median measured value would err by 18% and 0.05 eV (44%), so both miss our marks. It was noticed afterwards that one measured descent probably counts from a trap at the step's brink. Counted so, r²SCAN+rVV10's median error falls to 0.10 eV (85%), which still misses. Real steps have kinks, at which descent can be easier. On flat faces, mostly of metals, r²SCAN+rVV10's barriers have a median error of 26% against 87 measurements, which misses our mark of 20%.", "Against 26 measured adsorption energies of metal atoms, nearly all on metals, r²SCAN+rVV10's median error is 26% (0.53 eV; always guessing the measured median gives 15%), and it binds too strongly in 21. That misses our mark of 10%.", "A harder search from other starts, begun on another potential, was made for 7 random cases of this sort (1 slower one had not ended, and may do worse). It changed none of 27 barriers by over 0.03 eV, and 1 more had a value in only one of the searches. Rearranged structures are only met by chance, and it met one over 0.1 eV below the usual search's lowest in none of those cases.", "In 4 random cases at steps, one more layer with a finer k-mesh and more vacuum changed barriers by a mean of 0.02 eV (4% of their mean size) and at most 0.05 eV, and adsorption energies by a mean of 0.01 eV (1% or less of their mean size) and at most 0.01 eV. It changed one case's Ehrlich–Schwoebel barriers by more, from +0.09 to -0.06 eV by a hop, and from -0.07 to -0.16 by exchange. Wider terraces weren't tried. "], "meanings": "An adsorption energy is from the clean slab and the free atom, and is negative where the atom binds. The terrace's hop runs along the step, between the first and second rows behind the edge's own. A barrier for descending counts from the lowest site at the brink, or from the terrace's if the brink has none. An Ehrlich–Schwoebel barrier is the descent's saddle less that of the terrace's hop. In an exchange the adatom takes the place of an atom of the edge, and pushes it out to the step's foot. Exchange on the terrace and along the foot isn't covered, though on some (100) faces it is the terrace's easier move.", "energies_eV": {"barrier for hopping on the terrace": {"r²SCAN+rVV10": 0.207, "PBEsol": 0.199, "RPBE": 0.172}, "barrier for hopping along the step's foot": {"r²SCAN+rVV10": 0.658, "PBEsol": 0.705, "RPBE": 0.577}, "barrier for descending by a hop": {"r²SCAN+rVV10": 0.487, "PBEsol": 0.486, "RPBE": 0.378}, "Ehrlich–Schwoebel barrier, by a hop": {"r²SCAN+rVV10": 0.229, "PBEsol": 0.178, "RPBE": 0.095}, "energy at the step's foot, from the terrace": {"r²SCAN+rVV10": -1.002, "PBEsol": -1.051, "RPBE": -0.776}, "adsorption energy at the step's foot": {"r²SCAN+rVV10": -5.018, "PBEsol": -4.996, "RPBE": -3.711}}, "agreement_between_methods": ["The barrier for hopping along the step's foot spans 0.128 eV among these 3 methods, or 20% of their mean size.", "The adsorption energy at the step's foot spans 1.307 eV among these 3 methods, or 29% of their mean size.", "They agree on the sign of each energy that more than one of them gives."], "rates_per_second": {"about": "At 25, 100, 250 and 400 °C, for crossing one copy of that saddle from the site that its barrier counts from, by transition-state theory with no tunnelling or recrossing. Every method takes r²SCAN+rVV10's prefactors, which treat the adatom alone, on a held slab, as a quantum harmonic oscillator. The prefactors haven't been checked against measurements, and an error of 0.1 eV in a barrier changes a rate 49-fold at 25 °C and 5.6-fold at 400 °C.", "hopping on the terrace": {"prefactor": "1.9e12, 1.9e12, 1.9e12, 1.9e12 (from vibrations of 2.3, 2.3 and 5.5 THz at the site, and 2.9 and 5.4 THz across the saddle)", "note": "The barrier is under 3 kT from 400 °C in RPBE. The motion is then no longer by separate hops, and the rate is only a scale.", "r²SCAN+rVV10": "6.0e8, 3.0e9, 1.9e10, 5.4e10", "PBEsol": "8.3e8, 3.9e9, 2.3e10, 6.2e10", "RPBE": "2.4e9, 9.1e9, 4.2e10, 9.8e10", "fastest_over_slowest": "3.9, 3, 2.2, 1.8"}, "hopping along the step's foot": {"prefactor": "5.3e12, 5.3e12, 5.3e12, 5.3e12 (from vibrations of 3.1, 3.4 and 5.0 THz at the site, and 1.9 and 5.3 THz across the saddle)", "r²SCAN+rVV10": "4.0e1, 6.9e3, 2.4e6, 6.2e7", "PBEsol": "6.4e0, 1.6e3, 8.5e5, 2.8e7", "RPBE": "9.4e2, 8.5e4, 1.5e7, 2.5e8", "fastest_over_slowest": "1.5e2, 54, 17, 9.1"}, "descending by a hop": {"prefactor": "1.9e12, 1.9e12, 1.9e12, 1.9e12 (from vibrations of 2.2, 2.4 and 5.6 THz at the site, and 2.9 and 5.4 THz across the saddle)", "r²SCAN+rVV10": "1.1e4, 5.1e5, 3.9e7, 4.3e8", "PBEsol": "1.2e4, 5.2e5, 4.0e7, 4.4e8", "RPBE": "7.8e5, 1.5e7, 4.4e8, 2.8e9", "fastest_over_slowest": "70, 30, 11, 6.5"}}, "sites_and_saddles_in_r²SCAN+rVV10": {"terrace site": {"nearest_neighbours_A": "1 Ir at 2.59, 2 Ir at 2.60", "distance_beyond_the_edge's_row_A": -3.77, "height_over_the_edge's_row_A": 2.13, "most_displaced_atom_of_the_slab": "Ir, by 0.03 Å", "adatom's_Bader_charge_e": 0.07, "adatom's_Hirshfeld_moment_muB": 0.0, "change_in_the_work_function_eV": -0.43, "atoms_around_the_adatom_A": "Pd 0.00 0.00 0.00; Ir 0.00 -1.94 -1.72; Ir 1.37 0.38 -2.17; Ir -1.37 0.38 -2.17; Ir 2.72 -1.92 -1.74; Ir -2.72 -1.92 -1.74; Ir 0.00 2.70 -2.65"}, "saddle on the terrace": {"energy_over_the_terrace_site_eV": 0.207, "nearest_neighbours_A": "2 Ir at 2.53", "distance_beyond_the_edge's_row_A": -3.35, "height_over_the_edge's_row_A": 2.14, "most_displaced_atom_of_the_slab": "Ir, by 0.05 Å", "adatom's_Bader_charge_e": 0.07, "adatom's_Hirshfeld_moment_muB": 0.0, "change_in_the_work_function_eV": -0.42, "adatom's_rough_share_of_the_motion_along_the_path": 0.98, "atoms_around_the_adatom_A": "Pd 0.00 0.00 0.00; Ir 0.65 0.81 -2.30; Ir -0.75 -1.55 -1.85; Ir 1.97 -1.49 -1.81; Ir -2.07 0.78 -2.26; Ir 0.64 -3.73 -1.44; Ir 3.35 0.78 -2.29; Ir -3.45 -1.50 -1.84"}, "site at the brink": {"energy_over_the_terrace_site_eV": -0.051, "nearest_neighbours_A": "1 Ir at 2.58, 2 Ir at 2.59", "distance_beyond_the_edge's_row_A": -0.68, "height_over_the_edge's_row_A": 2.1, "most_displaced_atom_of_the_slab": "Ir, by 0.03 Å", "adatom's_Bader_charge_e": 0.03, "adatom's_Hirshfeld_moment_muB": 0.0, "change_in_the_work_function_eV": -0.47, "atoms_around_the_adatom_A": "Pd 0.00 0.00 0.00; Ir 0.00 1.15 -2.32; Ir 1.37 -1.10 -1.90; Ir -1.37 -1.10 -1.90; Ir 2.72 1.12 -2.33; Ir -2.73 1.12 -2.33"}, "saddle of the descent by a hop": {"energy_over_the_terrace_site_eV": 0.436, "nearest_neighbours_A": "2 Ir at 2.49", "distance_beyond_the_edge's_row_A": 0.93, "height_over_the_edge's_row_A": 1.89, "most_displaced_atom_of_the_slab": "Ir, by 0.06 Å", "adatom's_Bader_charge_e": 0.02, "adatom's_Hirshfeld_moment_muB": 0.0, "change_in_the_work_function_eV": -0.42, "adatom's_rough_share_of_the_motion_along_the_path": 0.99, "atoms_around_the_adatom_A": "Pd 0.00 0.00 0.00; Ir 1.39 0.53 -2.00; Ir -1.39 0.53 -2.00; Ir 0.00 2.73 -2.44; Ir -1.36 -1.56 -3.69; Ir 1.36 -1.56 -3.69"}, "site at the step's foot": {"energy_over_the_terrace_site_eV": -1.002, "nearest_neighbours_A": "2 Ir at 2.62, 2 Ir at 2.71, 1 Ir at 2.77", "distance_beyond_the_edge's_row_A": 2.36, "height_over_the_edge's_row_A": 0.07, "most_displaced_atom_of_the_slab": "Ir, by 0.05 Å", "adatom's_Bader_charge_e": 0.04, "adatom's_Hirshfeld_moment_muB": 0.0, "change_in_the_work_function_eV": -0.16, "atoms_around_the_adatom_A": "Pd 0.00 0.00 0.00; Ir 1.39 0.19 -2.22; Ir -1.39 0.19 -2.22; Ir -1.36 2.29 -0.52; Ir 1.36 2.29 -0.52; Ir 0.00 -2.08 -1.82; Ir 0.00 2.50 -2.76; Ir 2.72 -2.08 -1.85; Ir -2.72 -2.08 -1.85"}, "saddle along the step's foot": {"energy_over_the_terrace_site_eV": -0.343, "nearest_neighbours_A": "1 Ir at 2.49, 1 Ir at 2.79, 1 Ir at 2.81, 1 Ir at 2.82", "distance_beyond_the_edge's_row_A": 2.88, "height_over_the_edge's_row_A": 0.04, "most_displaced_atom_of_the_slab": "Ir, by 0.13 Å", "adatom's_Bader_charge_e": 0.07, "adatom's_Hirshfeld_moment_muB": 0.0, "change_in_the_work_function_eV": -0.21, "adatom's_rough_share_of_the_motion_along_the_path": 0.99, "atoms_around_the_adatom_A": "Pd 0.00 0.00 0.00; Ir 0.03 0.73 -2.38; Ir -1.32 -1.56 -1.89; Ir 1.37 -1.56 -1.89; Ir 0.03 2.76 -0.60; Ir -2.70 0.71 -2.28; Ir 2.75 0.71 -2.28; Ir -2.69 2.80 -0.60; Ir 2.75 2.80 -0.60; Ir 0.03 -3.89 -1.45"}}, "clean_surface": {"work_function_eV": {"r²SCAN+rVV10": 5.49, "PBEsol": 5.48, "RPBE": 5.22}}, "free_atom": {"moment_muB": {"r²SCAN+rVV10": 0.0, "PBEsol": 0.0, "RPBE": 0.0}}, "run_times": ["r²SCAN+rVV10 relaxation of a bulk metal in the DFT code (1 atoms): 12 s on 8 vCPUs (AMD EPYC).", "r²SCAN+rVV10 relaxation of a clean slab (80 atoms): 1,100 s on 16 vCPUs (AMD EPYC).", "search for sites and paths on the learned potential PET-MAD-S v1.6.0 (81 atoms): 272 s on 8 vCPUs (Intel Xeon).", "r²SCAN+rVV10 single points that steer the search in the DFT code, 7 runs (81 atoms): 11 to 30 s each on one H100.", "search for sites and paths on the learned potential PET-MAD-S v1.6.0, corrected to the DFT points so far, 3 runs (81 atoms): 276 to 387 s each on 8 vCPUs (AMD EPYC, Intel Xeon).", "r²SCAN+rVV10 points that settle a minimum, and its search for lower states, in the DFT code, 4 runs (81 atoms): 59 to 66 s each on one H100.", "r²SCAN+rVV10 points that settle a saddle, and its search for lower states, in the DFT code, 3 runs (81 atoms): 69 to 87 s each on one H100.", "r²SCAN+rVV10 single point of a clean slab, with the search for lower states, in the DFT code (80 atoms): 826 s on 16 vCPUs (AMD EPYC).", "r²SCAN+rVV10 states of a free atom in the DFT code (1 atoms): 141 s on 8 vCPUs (AMD EPYC).", "r²SCAN+rVV10 single points for the adatom's vibrations in the DFT code, 6 runs (81 atoms): 28 to 45 s each on one H100.", "PBEsol relaxation of a bulk metal in the DFT code (1 atoms): 8 s on 8 vCPUs (AMD EPYC).", "PBEsol relaxation of a clean slab, 2 runs (80 atoms): 39 to 290 s each on 16 vCPUs (AMD EPYC).", "PBEsol single point of a clean slab, with the search for lower states, in the DFT code (80 atoms): 305 s on 16 vCPUs (AMD EPYC).", "PBEsol states of a free atom in the DFT code (1 atoms): 14 s on 8 vCPUs (AMD EPYC).", "PBEsol points that settle a minimum, and its search for lower states, in the DFT code, 3 runs (81 atoms): 40 to 46 s each on one H100.", "PBEsol points that settle a saddle, and its search for lower states, in the DFT code, 3 runs (81 atoms): 34 to 45 s each on one H100.", "RPBE relaxation of a bulk metal in the DFT code (1 atoms): 9 s on 8 vCPUs (AMD EPYC).", "RPBE relaxation of a clean slab, 2 runs (80 atoms): 39 to 423 s each on 16 vCPUs (AMD EPYC).", "RPBE single point of a clean slab, with the search for lower states, in the DFT code (80 atoms): 300 s on 16 vCPUs (AMD EPYC).", "RPBE states of a free atom in the DFT code (1 atoms): 18 s on 8 vCPUs (AMD EPYC).", "RPBE points that settle a minimum, and its search for lower states, in the DFT code, 3 runs (81 atoms): 32 to 35 s each on one H100.", "RPBE points that settle a saddle, and its search for lower states, in the DFT code, 3 runs (81 atoms): 34 to 41 s each on one H100."]}